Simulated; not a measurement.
{"formula": "MgIr2Ga", "space_group": "P4/mmm", "property": "orbital make-up of the electronic states", "method": {"name": "r²SCAN, with Löwdin's projections of the states", "program": "our DFT code", "known_error": "In our tests on 61 crystals, our DFT code and VASP agreed within 0.05 eV on a centre and 1 point on a share nine times in ten, but another choice of orbitals often changes a share by 10 to 60% of itself, and typically moves a centre by 0.1 eV, or by 0.3 for an early metal's d and 0.7 for a metal's p."}, "notes": ["Our DFT code projects the states on free atoms' orbitals, made orthogonal by Löwdin's method, and our own script averages over energy, so counts and shares are approximate.", "A shell's centre is the mean energy of the middle 80% of its filled states, over all its element's atoms, and its marks are the means around their 10% and 90% points. Its count includes its share of the bonds, so a formally empty shell has one too.", "Energies are from the Fermi level, and states are counted down to −12 eV, or −17 for Ga 4s and Ga 4p. A shell may have gaps between its marks, so its centre is a mean and needn't be a level. Weight in a distant band can pull a mark far out, and the centre too.", "Densities of states are of both spins, and are converged to about 5%, except beside narrow peaks and in dips. Those at the Fermi level are averaged over about 0.1 eV, so beside a steep edge they take in its tail.", "The rest of the states lies in shells that aren't named, such as most elements' outer s, or in no orbital, as between the atoms. Most metals' empty p shells aren't projected on, so their neighbours' counts and shares take in part of that weight.", "These states are calculated without spin–orbit coupling, which would split Ir 5d."], "values": {"filled_shells": {"Ir 5d": {"electrons_per_atom": 8.3, "centre_eV": -2.5, "lower_mark_eV": -4.8, "upper_mark_eV": -0.8}, "Ga 4s": {"electrons_per_atom": 1.1, "centre_eV": -7.65, "lower_mark_eV": -9.8, "upper_mark_eV": -4.0}, "Ga 4p": {"electrons_per_atom": 2.4, "centre_eV": -4.21, "lower_mark_eV": -7.5, "upper_mark_eV": -1.2}}, "states_at_the_fermi_level_per_eV_per_atom": 0.24, "mean_states_per_eV_per_atom_in_ranges_from_the_fermi_level": {"−1.5 to 0 eV": 0.92, "−0.3 to 0 eV": 0.3, "0 to 0.3 eV": 0.21, "0 to 1.5 eV": 0.17}, "shares_at_the_fermi_level_percent": {"Ir 5d": 61, "Ga 4p": 15, "Ga 4s": 2, "the rest": 22}, "states_at_the_fermi_level_per_eV_per_atom_of_its_element": {"Ir 5d": 0.29, "Ga 4s": 0.017, "Ga 4p": 0.14}}, "structure": {"cell": {"a": 4.291, "c": 3.053}, "sites": [["Mg", "1a", 0, 0, 0], ["Ir", "2e", 0, 0.5, 0.5], ["Ga", "1c", 0.5, 0.5, 0]], "relaxed_in": "r²SCAN", "starting_structure": "a calculated one from the Open Quantum Materials Database"}, "ground_state": {"method": "r²SCAN", "program": "our DFT code", "energy_above_hull_meV_per_atom": 0, "magnetic_order": "none"}, "notes_on_the_results": {"notes": ["Within 1.5 eV of the Fermi level the density of states, per eV and atom and averaged over about 0.1 eV, is highest (1.54) at −1.45 eV. It stays above half of that from −2.68 to −0.48 eV, which reaches beyond those 1.5 eV. Within 1.5 eV of the Fermi level it is lowest (0.12) at +1.05 eV."]}, "run_times": {"this_property": ["Our DFT code, r²SCAN single point with density of states (4 atoms, 768 k-points, 4,725-point k-mesh for the density of states): 15 s on 4 vCPUs (AMD EPYC)."]}}